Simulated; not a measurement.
{"formula": "Zr5Fe4Cu", "space_group": "P4/mmm", "property": "orbital make-up of the electronic states", "method": {"name": "r²SCAN, with Löwdin's projections of the states", "program": "our DFT code", "known_error": "In our tests on 61 crystals, our DFT code and VASP agreed within 0.05 eV on a centre and 1 point on a share nine times in ten, but another choice of orbitals often changes a share by 10 to 60% of itself, and typically moves a centre by 0.1 eV, or by 0.3 for an early metal's d and 0.7 for a metal's p."}, "notes": ["Our DFT code projects the states on free atoms' orbitals, made orthogonal by Löwdin's method, and our own script averages over energy, so counts and shares are approximate.", "A shell's centre is the mean energy of the middle 80% of its filled states, over all its element's atoms, and its marks are the means around their 10% and 90% points. Its count includes its share of the bonds, so a formally empty shell has one too.", "Energies are from the Fermi level, and states are counted down to −12 eV, or −17 for Zr 4d. A shell may have gaps between its marks, so its centre is a mean and needn't be a level. Weight in a distant band can pull a mark far out, and the centre too.", "Densities of states are of both spins, and are converged to about 5%, except beside narrow peaks and in dips. Those at the Fermi level are averaged over about 0.1 eV, so beside a steep edge they take in its tail.", "The rest of the states lies in shells that aren't named, such as most elements' outer s, or in no orbital, as between the atoms. Most metals' empty p shells aren't projected on, so their neighbours' counts and shares take in part of that weight.", "The remaining notes are on the crystal's structure and ground state.", "r²SCAN puts the magnetic metals Cr, Fe and Co too low in energy beside many of their compounds, so one that has been made can seem unstable, most of all where that element is among its competing phases.", "r²SCAN can give a metal moments that are too large, or that the real one lacks, and can choose the wrong order."], "structure": {"cell": {"a": 3.223, "c": 16.144}, "sites": [["Zr", "1a", 0, 0, 0], ["Zr", "2g", 0, 0, 0.1989], ["Zr", "2g", 0, 0, 0.3947], ["Fe", "2h", 0.5, 0.5, 0.0991], ["Fe", "2h", 0.5, 0.5, 0.3006], ["Cu", "1d", 0.5, 0.5, 0.5]], "relaxed_in": "r²SCAN", "starting_structure": "a calculated one from the Alexandria database"}, "values": {"filled_shells": {"Zr 4d": {"electrons_per_atom": 3.2, "centre_eV": -2.08, "lower_mark_eV": -3.9, "upper_mark_eV": -0.5}, "Fe 3d": {"electrons_per_atom": 6.9, "centre_eV": -1.8, "lower_mark_eV": -3.1, "upper_mark_eV": -0.5}, "Cu 3d": {"electrons_per_atom": 9.6, "centre_eV": -3.4, "lower_mark_eV": -4.0, "upper_mark_eV": -2.4}}, "states_at_the_fermi_level_per_eV_per_atom": 0.77, "mean_states_per_eV_per_atom_in_ranges_from_the_fermi_level": {"−1.5 to 0 eV": 1.16, "−0.3 to 0 eV": 0.99, "0 to 0.3 eV": 0.81, "0 to 1.5 eV": 0.72}, "shares_at_the_fermi_level_percent": {"Fe 3d": 46, "Zr 4d": 34, "Cu 3d": 2, "the rest": 19}, "states_at_the_fermi_level_per_eV_per_atom_of_its_element": {"Zr 4d": 0.53, "Fe 3d": 0.88, "Cu 3d": 0.14}}, "ground_state": {"method": "r²SCAN", "program": "our DFT code", "energy_above_hull_meV_per_atom": 105, "magnetic_order": "antiferromagnetic"}, "notes_on_the_results": {"notes": ["Within 1.5 eV of the Fermi level the density of states, per eV and atom and averaged over about 0.1 eV, is highest (1.39) at −0.95 eV. Within 1.5 eV of the Fermi level it is lowest (0.55) at +0.65 eV."]}, "run_times": {"this_property": ["Our DFT code, r²SCAN single point with density of states (20 atoms, 363 k-points, 1,200-point k-mesh for the density of states, spin-polarised): 1.7 min on 16 vCPUs (AMD EPYC)."]}}